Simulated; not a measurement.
{"subject": "Diffusion of one Mn adatom at an A step (with a square microfacet) of Ru(0001)", "series": ["Adatoms at an A step (with a square microfacet) of Ru(0001), in which the adatom changes", "Mn adatoms at an A step (with a square microfacet) of metals' close-packed faces, in which the substrate's metal changes"], "substrate": "The cell has Ru₁₀₈ and one adatom, in 8.07 × 19.12 Å at 90°, and is 24.5 Å high. It was cut from the hcp crystal (a = 2.691 Å in PBEsol, and r²SCAN+rVV10's c/a of 1.577), with close-packed rows along x, and its lowest 54 atoms are held. The slab is the vicinal (1 0 -1 8) face, whose straight steps have no kinks and lie only four or five rows apart. The clean slab was relaxed in each semilocal method, also from one random shake, which found nothing lower by over 0.02 eV. No other reconstruction was tried, whatever the real face does.", "method": {"PBEsol": "Plane-wave PAW in the DFT code, with a cutoff of 420 eV (the middle of a smooth one), 4 × 2 k-points shifted off Γ, Gaussian smearing of 0.15 eV extrapolated to zero, and a dipole correction. Spin is collinear, with a free moment. Each site and saddle is converged to 0.03 eV/Å on DFT's own forces, and each saddle's DFT curvature along its path is negative or nearly zero, unless a doubt says otherwise. Forces had an SCF tolerance of 1e-6 eV an atom, which is looser than the default. Each energy had the default, and the program's search for lower electronic states. In a magnetic slab that search keeps the order of the slab's moments.", "r²SCAN+rVV10": "Converged in the same way at its own lattice constant (+0.2%), with a cutoff of 510 eV. Its points began at PBEsol's, and it had no search of its own for other sites or paths.", "RPBE": "Converged in the same way at its own lattice constant (+1.6%), with a cutoff of 420 eV. Its points began at PBEsol's, and it had no search of its own for other sites or paths.", "search": "The learned potential PET-OMat-S v1.0.0, corrected to this case's 39 PBEsol points, proposed the structures. From 18 unlike places it found 6 sites and traced 4 paths between sites, and 2 exchanges with one surface atom, of which DFT followed the lowest if it came within about 0.6 eV of the hops. Every energy here is DFT's, but which sites a saddle joins, and the stability of each point in other directions, rest on that corrected potential.", "left_out": "The energies have no zero-point or thermal part, and no spin–orbit coupling. The cell is neutral, and the surface has no defects but those named."}, "known_errors": ["Against 5 measured barriers along steps, r²SCAN+rVV10's median error is 35% (0.27 eV), and against 10 measured Ehrlich–Schwoebel barriers it is 0.15 eV (120% of their mean size), with 0.68 eV the worst. PBEsol's are 39% and 136%, and RPBE's 30% and 98%. Always guessing the median measured value would err by 18% and 0.05 eV (44%), so both miss our marks. It was noticed afterwards that one measured descent probably counts from a trap at the step's brink. Counted so, r²SCAN+rVV10's median error falls to 0.10 eV (85%), which still misses. Real steps have kinks, at which descent can be easier. On flat faces, mostly of metals, r²SCAN+rVV10's barriers have a median error of 26% against 87 measurements, which misses our mark of 20%.", "Against 26 measured adsorption energies of metal atoms, nearly all on metals, r²SCAN+rVV10's median error is 26% (0.53 eV; always guessing the measured median gives 15%), and it binds too strongly in 21. That misses our mark of 10%.", "A harder search from other starts, begun on another potential, was made for 7 random cases of this sort (1 slower one had not ended, and may do worse). It changed none of 27 barriers by over 0.03 eV, and 1 more had a value in only one of the searches. Rearranged structures are only met by chance, and it met one over 0.1 eV below the usual search's lowest in none of those cases.", "In 4 random cases at steps, one more layer with a finer k-mesh and more vacuum changed barriers by a mean of 0.02 eV (4% of their mean size) and at most 0.05 eV, and adsorption energies by a mean of 0.01 eV (1% or less of their mean size) and at most 0.01 eV. It changed one case's Ehrlich–Schwoebel barriers by more, from +0.09 to -0.06 eV by a hop, and from -0.07 to -0.16 by exchange. Wider terraces weren't tried. "], "meanings": "An adsorption energy is from the clean slab and the free atom, and is negative where the atom binds. The terrace's hop runs along the step, between the first and second rows behind the edge's own. A barrier for descending counts from the lowest site at the brink, or from the terrace's if the brink has none. An Ehrlich–Schwoebel barrier is the descent's saddle less that of the terrace's hop. In an exchange the adatom takes the place of an atom of the edge, and pushes it out to the step's foot. Exchange on the terrace and along the foot isn't covered, though on some (100) faces it is the terrace's easier move.", "doubts": ["Some of these results are doubtful; see the notes after them."], "energies_eV": {"barrier for hopping on the terrace": {"PBEsol": 0.186, "r²SCAN+rVV10": 0.129, "RPBE": 0.139}, "barrier for hopping along the step's foot": {"PBEsol": 0.577, "r²SCAN+rVV10": 0.475, "RPBE": 0.464}, "barrier for descending by a hop": {"PBEsol": 0.509, "r²SCAN+rVV10": 0.42, "RPBE": 0.383}, "Ehrlich–Schwoebel barrier, by a hop": {"PBEsol": 0.533, "r²SCAN+rVV10": 0.52, "RPBE": 0.423}, "barrier for descending by exchange": {"PBEsol": 0.663, "r²SCAN+rVV10": 0.842, "RPBE": 0.699}, "Ehrlich–Schwoebel barrier, by exchange": {"PBEsol": 0.688, "r²SCAN+rVV10": 0.942, "RPBE": 0.739}, "energy at the step's foot, from the terrace": {"r²SCAN+rVV10": -0.926, "RPBE": -0.837}, "adsorption energy at the step's foot": {"PBEsol": -4.839, "r²SCAN+rVV10": -4.442, "RPBE": -3.758}}, "agreement_between_methods": ["The barrier for hopping along the step's foot spans 0.113 eV among these 3 methods, or 22% of their mean size.", "The adsorption energy at the step's foot spans 1.081 eV among these 3 methods, or 25% of their mean size.", "Of descent by a hop and descent by exchange, descent by a hop is lower in PBEsol, r²SCAN+rVV10 and RPBE.", "They agree on the sign of each energy that more than one of them gives."], "rates_per_second": {"about": "At 25, 100, 250 and 400 °C, for crossing one copy of that saddle from the site that its barrier counts from, by transition-state theory with no tunnelling or recrossing. Every method takes PBEsol's prefactors, which treat the adatom alone, on a held slab, as a quantum harmonic oscillator. The prefactors haven't been checked against measurements, and an error of 0.1 eV in a barrier changes a rate 49-fold at 25 °C and 5.6-fold at 400 °C.", "hopping on the terrace": {"prefactor": "2.5e12, 2.5e12, 2.4e12, 2.4e12 (from vibrations of 2.9, 3.0 and 5.3 THz at the site, and 3.3 and 5.8 THz across the saddle)", "note": "The barrier is under 3 kT from 250 °C in r²SCAN+rVV10, and from 400 °C in RPBE. The motion is then no longer by separate hops, and the rate is only a scale.", "PBEsol": "1.8e9, 7.5e9, 4.0e10, 9.9e10", "r²SCAN+rVV10": "1.6e10, 4.4e10, 1.4e11, 2.7e11", "RPBE": "1.1e10, 3.3e10, 1.1e11, 2.2e11", "fastest_over_slowest": "9.2, 5.9, 3.5, 2.7"}, "hopping along the step's foot": {"prefactor": "4.4e12, 4.4e12, 4.4e12, 4.4e12 (from vibrations of 3.7, 3.9 and 5.3 THz at the site, and 2.9 and 6.1 THz across the saddle)", "PBEsol": "7.8e2, 7.1e4, 1.2e7, 2.1e8", "r²SCAN+rVV10": "4.1e4, 1.7e6, 1.2e8, 1.2e9", "RPBE": "6.3e4, 2.4e6, 1.5e8, 1.5e9", "fastest_over_slowest": "81, 34, 12, 7"}, "descending by a hop": {"prefactor": "2.7e12, 2.7e12, 2.7e12, 2.7e12 (from vibrations of 2.4, 3.1 and 5.6 THz at the site, and 2.9 and 5.4 THz across the saddle)", "PBEsol": "6.8e3, 3.6e5, 3.4e7, 4.2e8", "r²SCAN+rVV10": "2.2e5, 5.8e6, 2.4e8, 1.9e9", "RPBE": "9.1e5, 1.8e7, 5.5e8, 3.7e9", "fastest_over_slowest": "1.3e2, 50, 16, 8.8"}, "descending by exchange": {"prefactor": "2.5e12, 2.5e12, 2.4e12, 2.4e12 (assumed to be that for hopping on the terrace, so these rates may be tenfold off or more)", "PBEsol": "1.5e1, 2.7e3, 1.0e6, 2.7e7", "r²SCAN+rVV10": "1.4e-2, 1.0e1, 1.9e4, 1.2e6", "RPBE": "3.8e0, 8.9e2, 4.5e5, 1.4e7", "fastest_over_slowest": "1.1e3, 2.6e2, 53, 22"}}, "sites_and_saddles_in_PBEsol": {"terrace site": {"nearest_neighbours_A": "1 Ru at 2.45, 2 Ru at 2.46", "distance_beyond_the_edge's_row_A": -2.99, "height_over_the_edge's_row_A": 1.89, "most_displaced_atom_of_the_slab": "Ru, by 0.07 Å", "adatom's_Bader_charge_e": 0.48, "adatom's_Hirshfeld_moment_muB": 3.9, "cell's_moment_muB": 3.51, "change_in_the_work_function_eV": -0.32, "atoms_around_the_adatom_A": "Mn 0.00 0.00 0.00; Ru 0.00 -1.18 -2.15; Ru -1.40 1.21 -1.62; Ru 1.40 1.21 -1.62; Ru 0.00 3.36 -1.18; Ru -2.69 -1.12 -2.14; Ru 2.70 -1.12 -2.14; Ru 0.00 0.86 -3.82"}, "saddle on the terrace": {"energy_over_the_terrace_site_eV": 0.186, "nearest_neighbours_A": "1 Ru at 2.42, 1 Ru at 2.43, 1 Ru at 2.81", "distance_beyond_the_edge's_row_A": -3.51, "height_over_the_edge's_row_A": 1.99, "most_displaced_atom_of_the_slab": "Ru, by 0.07 Å", "adatom's_Bader_charge_e": 0.5, "adatom's_Hirshfeld_moment_muB": 4.15, "cell's_moment_muB": 3.98, "change_in_the_work_function_eV": -0.36, "adatom's_rough_share_of_the_motion_along_the_path": 0.98, "atoms_around_the_adatom_A": "Mn 0.00 0.00 0.00; Ru 0.94 -0.64 -2.14; Ru -0.47 1.76 -1.60; Ru -1.77 -0.60 -2.10; Ru 2.25 1.70 -1.60; Ru -0.43 -2.85 -2.63; Ru -3.13 1.71 -1.62; Ru 0.91 1.39 -3.81; Ru 0.91 3.89 -1.17"}, "site at the brink": {"energy_over_the_terrace_site_eV": 0.21, "nearest_neighbours_A": "1 Ru at 2.40, 2 Ru at 2.49", "distance_beyond_the_edge's_row_A": -0.79, "height_over_the_edge's_row_A": 1.91, "most_displaced_atom_of_the_slab": "Ru, by 0.07 Å", "adatom's_Bader_charge_e": 0.44, "adatom's_Hirshfeld_moment_muB": 3.88, "cell's_moment_muB": 3.13, "change_in_the_work_function_eV": -0.33, "atoms_around_the_adatom_A": "Mn 0.00 0.00 0.00; Ru 0.00 -1.02 -2.17; Ru 1.37 1.25 -1.67; Ru -1.37 1.25 -1.67; Ru 2.69 -0.95 -2.14; Ru -2.69 -0.95 -2.14; Ru 0.00 1.00 -3.79"}, "saddle of the descent by a hop": {"energy_over_the_terrace_site_eV": 0.719, "nearest_neighbours_A": "2 Ru at 2.42", "distance_beyond_the_edge's_row_A": 0.81, "height_over_the_edge's_row_A": 1.85, "most_displaced_atom_of_the_slab": "Ru, by 0.03 Å", "adatom's_Bader_charge_e": 0.43, "adatom's_Hirshfeld_moment_muB": 4.28, "cell's_moment_muB": 3.77, "change_in_the_work_function_eV": -0.38, "adatom's_rough_share_of_the_motion_along_the_path": 0.99, "atoms_around_the_adatom_A": "Mn 0.00 0.00 0.00; Ru -1.36 -0.40 -1.96; Ru 1.37 -0.40 -1.96; Ru 0.00 -2.52 -2.43; Ru 0.00 -0.57 -4.10; Ru -1.34 1.73 -3.56; Ru 1.35 1.73 -3.56"}, "saddle of the descent by exchange": {"energy_over_the_terrace_site_eV": 0.873, "nearest_neighbours_A": "1 Ru at 2.19, 1 Ru at 2.31, 1 Ru at 2.60", "distance_beyond_the_edge's_row_A": -0.6, "height_over_the_edge's_row_A": 1.13, "most_displaced_atom_of_the_slab": "Ru, by 1.22 Å, with its neighbours 1 Mn at 2.19, 1 Ru at 2.38, 1 Ru at 2.42, 1 Ru at 2.68 Å", "adatom's_Bader_charge_e": 0.39, "adatom's_Hirshfeld_moment_muB": 2.95, "cell's_moment_muB": 2.44, "change_in_the_work_function_eV": -0.09, "adatom's_rough_share_of_the_motion_along_the_path": 0.4, "atoms_around_the_adatom_A": "Mn 0.00 0.00 0.00; Ru 0.96 1.84 -0.70; Ru -1.05 -1.45 -1.45; Ru 1.69 -1.38 -1.41; Ru -2.33 0.85 -0.92; Ru -0.98 0.65 -3.06; Ru 3.13 0.79 -0.91; Ru 1.67 0.66 -3.00; Ru 0.33 -1.64 -3.60; Ru 0.30 3.01 -2.66; Ru 0.33 -3.63 -1.94; Ru -3.70 -1.35 -1.45"}, "site at the step's foot": {"nearest_neighbours_A": "2 Ru at 2.47, 2 Ru at 2.63, 1 Ru at 2.64", "distance_beyond_the_edge's_row_A": 2.29, "height_over_the_edge's_row_A": -0.04, "most_displaced_atom_of_the_slab": "Ru, by 0.05 Å", "adatom's_Bader_charge_e": 0.5, "adatom's_Hirshfeld_moment_muB": 3.63, "cell's_moment_muB": 2.95, "change_in_the_work_function_eV": -0.1, "atoms_around_the_adatom_A": "Mn 0.00 0.00 0.00; Ru -1.38 -0.14 -2.05; Ru 1.38 -0.14 -2.05; Ru -1.33 -2.23 -0.45; Ru 1.33 -2.23 -0.45; Ru 0.00 2.13 -1.57; Ru 0.00 -2.44 -2.58; Ru -2.69 2.10 -1.60; Ru 2.69 2.10 -1.60; Ru 0.00 1.07 -3.95"}, "saddle along the step's foot": {"energy_over_the_terrace_site_eV": -0.429, "nearest_neighbours_A": "1 Ru at 2.37, 1 Ru at 2.63, 2 Ru at 2.81", "distance_beyond_the_edge's_row_A": 2.66, "height_over_the_edge's_row_A": 0.05, "most_displaced_atom_of_the_slab": "Ru, by 0.10 Å", "adatom's_Bader_charge_e": 0.54, "adatom's_Hirshfeld_moment_muB": 4.08, "cell's_moment_muB": 3.7, "change_in_the_work_function_eV": -0.17, "adatom's_rough_share_of_the_motion_along_the_path": 0.98, "atoms_around_the_adatom_A": "Mn 0.00 0.00 0.00; Ru 0.00 -0.50 -2.31; Ru 0.00 -2.55 -0.63; Ru 1.34 1.75 -1.75; Ru -1.34 1.75 -1.75; Ru 2.69 -0.47 -2.21; Ru -2.69 -0.47 -2.21; Ru 2.68 -2.56 -0.63; Ru -2.68 -2.56 -0.63; Ru 1.34 -2.78 -2.75; Ru -1.34 -2.78 -2.75"}}, "clean_surface": {"work_function_eV": {"PBEsol": 4.84, "r²SCAN+rVV10": 4.81, "RPBE": 4.54}, "largest_Hirshfeld_moment_of_an_atom_muB": {"PBEsol": 0.0, "r²SCAN+rVV10": 1.0, "RPBE": 0.0}}, "free_atom": {"moment_muB": {"PBEsol": 5.0, "r²SCAN+rVV10": 5.0, "RPBE": 5.0}}, "notes_on_the_results": {"doubts": ["For the saddle of the descent by exchange, the program warned in r²SCAN+rVV10 that it couldn't confirm the electronic state as the lowest.", "The clean slab is magnetic in r²SCAN+rVV10 (up to 1.00 μB on an atom), but not in PBEsol and RPBE. That magnetism may be an error of the functional, which its values then carry."]}, "run_times": ["r²SCAN+rVV10 relaxation of a bulk metal in the DFT code (2 atoms): 12 s on 8 vCPUs (AMD EPYC).", "r²SCAN+rVV10 relaxation of a clean slab (108 atoms): 6,406 s on 16 vCPUs (AMD EPYC).", "PBEsol relaxation of a bulk metal in the DFT code (2 atoms): 8 s on 8 vCPUs (AMD EPYC).", "PBEsol relaxation of a clean slab, 2 runs (108 atoms): 129 to 625 s each on 16 vCPUs (AMD EPYC).", "search for sites and paths on the learned potential PET-OMat-S v1.0.0 (109 atoms): 226 s on 8 vCPUs (AMD EPYC).", "PBEsol single points that steer the search in the DFT code, 7 runs (109 atoms): 269 to 527 s each on 16 vCPUs (AMD EPYC, Intel Xeon, Intel Xeon 6975P-C).", "search for sites and paths on the learned potential PET-OMat-S v1.0.0, corrected to the DFT points so far, 3 runs (109 atoms): 294 to 406 s each on 8 vCPUs (AMD EPYC).", "PBEsol points that settle a minimum, and its search for lower states, in the DFT code, 4 runs (109 atoms): 567 to 1,557 s each on 16 vCPUs (AMD EPYC, Intel Xeon, Intel Xeon 6975P-C).", "PBEsol points that settle a saddle, and its search for lower states, in the DFT code, 4 runs (109 atoms): 726 to 1,714 s each on 16 vCPUs (AMD EPYC, AMD EPYC 9755, Intel Xeon).", "PBEsol single point of a clean slab, with the search for lower states, in the DFT code (108 atoms): 435 s on 16 vCPUs (AMD EPYC).", "PBEsol states of a free atom in the DFT code (1 atoms): 10 s on 8 vCPUs (AMD EPYC).", "PBEsol single points for the adatom's vibrations in the DFT code, 6 runs (109 atoms): 746 to 2,785 s each on 16 vCPUs (AMD EPYC, Intel Xeon).", "single point of the clean slab, with no result as it ran out of memory: 6,578 s on 16 vCPUs (Intel Xeon).", "r²SCAN+rVV10 single point of a clean slab, with the search for lower states, in the DFT code (108 atoms): 8,315 s on 32 vCPUs (AMD EPYC 9755).", "r²SCAN+rVV10 states of a free atom in the DFT code (1 atoms): 39 s on 8 vCPUs (AMD EPYC).", "r²SCAN+rVV10 points that settle a minimum, and its search for lower states, in the DFT code, 3 runs (109 atoms): 5,183 to 7,691 s each on 32 vCPUs (AMD EPYC, Intel Xeon).", "r²SCAN+rVV10 points that settle a saddle, and its search for lower states, in the DFT code, 4 runs (109 atoms): 7,448 to 11,912 s each on 32 vCPUs (AMD EPYC, Intel Xeon).", "RPBE relaxation of a bulk metal in the DFT code (2 atoms): 8 s on 8 vCPUs (AMD EPYC).", "RPBE relaxation of a clean slab, 2 runs (108 atoms): 229 to 538 s each on 16 vCPUs (AMD EPYC).", "RPBE single point of a clean slab, with the search for lower states, in the DFT code (108 atoms): 675 s on 16 vCPUs (AMD EPYC).", "RPBE states of a free atom in the DFT code (1 atoms): 13 s on 8 vCPUs (AMD EPYC).", "RPBE points that settle a minimum, and its search for lower states, in the DFT code, 3 runs (109 atoms): 698 to 1,863 s each on 16 vCPUs (AMD EPYC, Intel Xeon).", "RPBE points that settle a saddle, and its search for lower states, in the DFT code, 4 runs (109 atoms): 923 to 4,240 s each on 16 vCPUs (AMD EPYC, Intel Xeon)."]}